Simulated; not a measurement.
{"formula": "Ni3Rh2", "space_group": "I4/mmm", "property": "orbital make-up of the electronic states", "method": {"name": "r²SCAN, with Löwdin's projections of the states", "program": "our DFT code", "known_error": "In our tests on 61 crystals, our DFT code and VASP agreed within 0.05 eV on a centre and 1 point on a share nine times in ten, but another choice of orbitals often changes a share by 10 to 60% of itself, and typically moves a centre by 0.1 eV, or by 0.3 for an early metal's d and 0.7 for a metal's p."}, "notes": ["Our DFT code projects the states on free atoms' orbitals, made orthogonal by Löwdin's method, and our own script averages over energy, so counts and shares are approximate.", "A shell's centre is the mean energy of the middle 80% of its filled states, over all its element's atoms, and its marks are the means around their 10% and 90% points. Its count includes its share of the bonds, so a formally empty shell has one too.", "Energies are from the Fermi level, and states are counted down to −12 eV. A shell may have gaps between its marks, so its centre is a mean and needn't be a level. Weight in a distant band can pull a mark far out, and the centre too.", "Densities of states are of both spins, and are converged to about 5%, except beside narrow peaks and in dips. Those at the Fermi level are averaged over about 0.1 eV, so beside a steep edge they take in its tail.", "The rest of the states lies in shells that aren't named, such as most elements' outer s, or in no orbital, as between the atoms. Most metals' empty p shells aren't projected on, so their neighbours' counts and shares take in part of that weight.", "The remaining notes are on the crystal's structure and ground state.", "r²SCAN can give a metal moments that are too large, or that the real one lacks, and can choose the wrong order."], "caution": "The crystal's structure or ground state is in some doubt; see the notes after the results.", "structure": {"cell": {"a": 2.598, "c": 17.93}, "sites": [["Ni", "2a", 0, 0, 0], ["Ni", "4e", 0, 0, 0.2033], ["Rh", "4e", 0, 0, 0.3972]], "relaxed_in": "r²SCAN", "starting_structure": "a calculated one from the Alexandria database"}, "values": {"filled_shells": {"Ni 3d": {"electrons_per_atom": 8.7, "centre_eV": -2.31, "lower_mark_eV": -4.3, "upper_mark_eV": -0.8}, "Rh 4d": {"electrons_per_atom": 8.3, "centre_eV": -3.1, "lower_mark_eV": -5.4, "upper_mark_eV": -0.7}}, "states_at_the_fermi_level_per_eV_per_atom": 0.91, "mean_states_per_eV_per_atom_in_ranges_from_the_fermi_level": {"−1.5 to 0 eV": 1.62, "−0.3 to 0 eV": 0.9, "0 to 0.3 eV": 1.13, "0 to 1.5 eV": 0.81}, "shares_at_the_fermi_level_percent": {"Ni 3d": 55, "Rh 4d": 37, "the rest": 8}, "states_at_the_fermi_level_per_eV_per_atom_of_its_element": {"Ni 3d": 0.82, "Rh 4d": 0.85}}, "ground_state": {"method": "r²SCAN", "program": "our DFT code", "energy_above_hull_meV_per_atom": 31, "magnetic_order": "ferromagnetic"}, "notes_on_the_results": {"notes": ["Within 1.5 eV of the Fermi level the density of states, per eV and atom and averaged over about 0.1 eV, is highest (2.29) at the lower end of that range. Within 1.5 eV of the Fermi level it is lowest (0.29) at the upper end of that range.", "The remaining notes are on the crystal's structure and ground state.", "Another structure of this formula, one from Alexandria in space group Immm, lies 13 meV per atom below the crystal.", "The ground state leaves out spin–orbit coupling, which is strong on Rh, and can change or remove the moments, and with them the order and any gap."]}, "run_times": {"this_property": ["Our DFT code, r²SCAN single point with density of states (5 atoms, 14×14×14 k-mesh, 25×25×25 k-mesh for the density of states, spin-polarised): 65 s on 16 vCPUs (Intel Xeon)."]}}